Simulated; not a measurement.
{"formula": "RbHgPuTe3", "space_group": "P2_1/m", "property": "orbital make-up of the electronic states", "method": {"name": "r²SCAN+rVV10, with Löwdin's projections of the states", "program": "our DFT code", "known_error": "In our tests on 61 crystals, our DFT code and VASP agreed within 0.05 eV on a centre and 1 point on a share nine times in ten, but another choice of orbitals often changes a share by 10 to 60% of itself, and typically moves a centre by 0.1 eV, or by 0.3 for an early metal's d and 0.7 for a metal's p."}, "notes": ["Our DFT code projects the states on free atoms' orbitals, made orthogonal by Löwdin's method, and our own script averages over energy, so counts and shares are approximate.", "A shell's centre is the mean energy of the middle 80% of its filled states, over all its element's atoms, and its marks are the means around their 10% and 90% points. Its count includes its share of the bonds, so a formally empty shell has one too.", "Energies are from the valence-band top, and states are counted down to −12 eV, or −17 for Rb 4p, Hg 5d, Pu 6d, Te 5s and Te 5p. A shell may have gaps between its marks, so its centre is a mean and needn't be a level. Weight in a distant band can pull a mark far out, and the centre too.", "In reality the 5f states of Pu are much changed by spin–orbit coupling and by correlation, which are left out, so their figures are only a rough guide.", "The shares of the highest filled and the lowest empty state are means over any states that are degenerate with them. Those within 0.3 eV can differ, since a flatter band nearby can outweigh that state.", "The rest of the states lies in shells that aren't named, such as most elements' outer s, or in no orbital, as between the atoms. Most metals' empty p shells aren't projected on, so their neighbours' counts and shares take in part of that weight.", "The d shell of Pu is wide enough to take in part of the neighbours' states, so its weight in the filled states can be too high.", "These states are calculated without spin–orbit coupling, which would split Hg 5d, Rb 4p and Te 5p, and could mix or swap the make-up of the band edges.", "The remaining notes are on the crystal's structure and ground state.", "A partly filled 5f shell has several states in r²SCAN, and a calculation can end in one that is up to 0.1 eV per atom above the lowest, with another gap and another ranking of the magnetic orders.", "The ground state's two gaps alone don't show whether spin–orbit coupling has inverted the bands.", "With spin–orbit coupling a gap in r²SCAN+rVV10 is usually too narrow, unless the bands are inverted, so it needn't be nearer the real one than the gap without.", "r²SCAN+rVV10 can choose the wrong magnetic order, or give one to a crystal that really has none."], "caution": "The crystal's structure or ground state is in some doubt; see the notes after the results.", "values": {"filled_shells": {"Rb 4p": {"electrons_per_atom": 6.0, "centre_eV": -11.63, "lower_mark_eV": -11.9, "upper_mark_eV": -11.2}, "Hg 5d": {"electrons_per_atom": 9.9, "centre_eV": -7.55, "lower_mark_eV": -7.8, "upper_mark_eV": -7.1}, "Pu 6d": {"electrons_per_atom": 2.2, "centre_eV": null, "lower_mark_eV": null, "upper_mark_eV": -1.5}, "Pu 5f": {"electrons_per_atom": 5.4, "centre_eV": -0.95, "lower_mark_eV": -1.9, "upper_mark_eV": -0.4}, "Te 5s": {"electrons_per_atom": 1.7, "centre_eV": -10.93, "lower_mark_eV": -11.9, "upper_mark_eV": -8.3}, "Te 5p": {"electrons_per_atom": 4.6, "centre_eV": -2.19, "lower_mark_eV": -4.2, "upper_mark_eV": -1.1}}, "shares_within_0.3_eV_of_the_valence_band_top_percent": {"Te 5p": 52, "Pu 5f": 41, "Pu 6d": 3, "Te 5s": 1, "Hg 5d": 1, "the rest": 3}, "shares_within_0.3_eV_of_the_conduction_band_bottom_percent": {"Pu 5f": 84, "Te 5p": 8, "Pu 6d": 3, "the rest": 5}, "shares_of_the_highest_filled_state_percent": {"Te 5p": 68, "Pu 5f": 26, "Hg 5d": 1, "Pu 6d": 1, "the rest": 3}, "shares_of_the_lowest_empty_state_percent": {"Pu 5f": 50, "Te 5p": 19, "Pu 6d": 2, "Te 5s": 1, "the rest": 27}, "other_spins_edge_below_the_valence_band_top_eV": 0.67, "other_spins_edge_above_the_conduction_band_bottom_eV": 0.12, "top_and_bottom_have_opposite_spins": false}, "structure": {"cell": {"a": 9.394, "b": 4.567, "c": 10.836, "beta": 107.01}, "sites": [["Rb", "2e", 0.2264, 0.25, 0.2653], ["Hg", "2e", 0.0899, 0.25, 0.6206], ["Pu", "2e", 0.6821, 0.25, 0.1381], ["Te", "2e", 0.0891, 0.25, 0.8767], ["Te", "2e", 0.5367, 0.25, 0.8401], ["Te", "2e", 0.7685, 0.25, 0.4553]], "relaxed_in": "r²SCAN+rVV10", "starting_structure": "a calculated one from the Alexandria database"}, "ground_state": {"method": "r²SCAN+rVV10", "program": "our DFT code", "energy_above_hull_meV_per_atom": 16, "magnetic_order": "ferromagnetic"}, "notes_on_the_results": {"notes": ["Part of Pu 6d lies far down, among the s bands, which pull its lower mark down to −10.8 eV, and can pull its centre too, which comes out at −3.73 eV, so neither is given as a value.", "The highest energy at which Rb 4p holds most of the states is −11.46 eV, with no empty range between that and the next filled states.", "The remaining notes are on the crystal's structure and ground state.", "The ground state's moments on plutonium are the spins alone, without the orbital moments that spin–orbit coupling brings. The real moments on plutonium, and their order, may be quite different, or they may vanish.", "In r²SCAN+rVV10, a gap as narrow as this crystal's is often half the real one, or less."]}, "run_times": {"this_property": ["Our DFT code, r²SCAN+rVV10 single point with density of states (12 atoms, 84 k-points, 504-point k-mesh for the density of states, spin-polarised): 4.4 min on 16 vCPUs (Intel Xeon)."]}}